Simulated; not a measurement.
{"formula": "BaRhAsO6", "space_group": "P312", "property": "orbital make-up of the electronic states", "method": {"name": "r²SCAN, with Löwdin's projections of the states", "program": "our DFT code", "known_error": "In our tests on 61 crystals, our DFT code and VASP agreed within 0.05 eV on a centre and 1 point on a share nine times in ten, but another choice of orbitals often changes a share by 10 to 60% of itself, and typically moves a centre by 0.1 eV, or by 0.3 for an early metal's d and 0.7 for a metal's p."}, "notes": ["Our DFT code projects the states on free atoms' orbitals, made orthogonal by Löwdin's method, and our own script averages over energy, so counts and shares are approximate.", "A shell's centre is the mean energy of the middle 80% of its filled states, over all its element's atoms, and its marks are the means around their 10% and 90% points. Its count includes its share of the bonds, so a formally empty shell has one too.", "What a shell has below the lowest energy that is counted, as in the 2s bands of N, O and F, is left out, so its count can be short.", "Energies are from the valence-band top, and states are counted down to −12 eV, or −17 for Ba 5p and As 4s. A shell may have gaps between its marks, so its centre is a mean and needn't be a level. Weight in a distant band can pull a mark far out, and the centre too.", "The shares of the highest filled and the lowest empty state are means over any states that are degenerate with them. Those within 0.3 eV can differ, since a flatter band nearby can outweigh that state.", "The rest of the states lies in shells that aren't named, such as most elements' outer s, or in no orbital, as between the atoms. Most metals' empty p shells aren't projected on, so their neighbours' counts and shares take in part of that weight.", "The empty d shell of Ba is projected on for the shares, and not for the counts.", "The d shell of Ba is wide enough to take in part of the neighbours' states, so its weight in the filled states can be too high.", "These states are calculated without spin–orbit coupling, which would split Ba 5p.", "The remaining notes are on the crystal's structure and ground state.", "r²SCAN can choose the wrong magnetic order, or give one to a crystal that really has none."], "caution": "The crystal's structure or ground state is in some doubt; see the notes after the results.", "structure": {"cell": {"a": 5.068, "c": 5.78}, "sites": [["Ba", "1a", 0, 0, 0], ["Rh", "1d", "1/3", "2/3", 0.5], ["As", "1f", "2/3", "1/3", 0.5], ["O", "6l", 0.3978, 0.016, 0.315]], "relaxed_in": "r²SCAN", "starting_structure": "a calculated one from the Alexandria database"}, "values": {"filled_shells": {"Ba 5p": {"electrons_per_atom": 5.9, "centre_eV": -10.89, "lower_mark_eV": -11.1, "upper_mark_eV": -9.4}, "Rh 4d": {"electrons_per_atom": 6.7, "centre_eV": -3.98, "lower_mark_eV": -6.6, "upper_mark_eV": -0.5}, "As 4s": {"electrons_per_atom": 0.7, "centre_eV": -9.38, "lower_mark_eV": -10.6, "upper_mark_eV": -6.1}, "As 4p": {"electrons_per_atom": 1.1, "centre_eV": -5.75, "lower_mark_eV": -6.9, "upper_mark_eV": -3.0}, "O 2p": {"electrons_per_atom": 4.9, "centre_eV": -3.18, "lower_mark_eV": -6.7, "upper_mark_eV": -1.1}}, "shares_within_0.3_eV_of_the_valence_band_top_percent": {"O 2p": 54, "Rh 4d": 42, "Ba 5d": 1, "As 4p": 1, "the rest": 2}, "shares_within_0.3_eV_of_the_conduction_band_bottom_percent": {"Rh 4d": 48, "O 2p": 47, "Ba 5d": 1, "As 4p": 1, "the rest": 2}, "shares_of_the_highest_filled_state_percent": {"O 2p": 54, "Rh 4d": 43, "As 4p": 1, "the rest": 2}, "shares_of_the_lowest_empty_state_percent": {"Rh 4d": 52, "O 2p": 41, "Ba 5d": 2, "As 4p": 1, "the rest": 3}}, "ground_state": {"method": "r²SCAN", "program": "our DFT code", "energy_above_hull_meV_per_atom": 96, "magnetic_order": "antiferromagnetic"}, "notes_on_the_results": {"notes": ["The highest energy at which Ba 5p holds most of the states is −10.69 eV, and the next band begins 0.75 eV above that.", "The remaining notes are on the crystal's structure and ground state.", "Without a U, the gap in r²SCAN of a compound with moments on an open d shell can be several times too narrow.", "The ground state leaves out spin–orbit coupling, which is strong on Rh, and can change or remove the moments, and with them the order and any gap."]}, "run_times": {"this_property": ["Our DFT code, r²SCAN single point with density of states, 2 runs (18 atoms, 120 k-points, 770-point k-mesh for the density of states, spin-polarised): 2.8 to 3.4 min each on 16 vCPUs (AMD EPYC).", "Of these, the runs added for the analysis of the shells (methods run: r²SCAN) used 44 vCPU-minutes.", "Of these, the runs added for the analysis of the band edges (methods run: r²SCAN) used 55 vCPU-minutes.", "A calculation may also rest on runs that weren't added for it."]}}